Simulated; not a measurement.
{"formula": "Ba3AlSn2O9", "space_group": "P-3m1", "property": "orbital make-up of the electronic states", "method": {"name": "r²SCAN, with Löwdin's projections of the states", "program": "our DFT code", "known_error": "In our tests on 61 crystals, our DFT code and VASP agreed within 0.05 eV on a centre and 1 point on a share nine times in ten, but another choice of orbitals often changes a share by 10 to 60% of itself, and typically moves a centre by 0.1 eV, or by 0.3 for an early metal's d and 0.7 for a metal's p."}, "notes": ["Our DFT code projects the states on free atoms' orbitals, made orthogonal by Löwdin's method, and our own script averages over energy, so counts and shares are approximate.", "A shell's centre is the mean energy of the middle 80% of its filled states, over all its element's atoms, and its marks are the means around their 10% and 90% points. Its count includes its share of the bonds, so a formally empty shell has one too.", "What a shell has below the lowest energy that is counted, as in the 2s bands of N, O and F, is left out, so its count can be short.", "Energies are from the Fermi level, and states are counted down to −12 eV, or −17 for Ba 5p and Sn 5s. A shell may have gaps between its marks, so its centre is a mean and needn't be a level. Weight in a distant band can pull a mark far out, and the centre too.", "Densities of states are of both spins, and are converged to about 5%, except beside narrow peaks and in dips. Those at the Fermi level are averaged over about 0.1 eV, so beside a steep edge they take in its tail.", "The rest of the states lies in shells that aren't named, such as most elements' outer s, or in no orbital, as between the atoms. Most metals' empty p shells aren't projected on, so their neighbours' counts and shares take in part of that weight.", "The empty d shell of Ba is projected on for the shares, and not for the counts.", "The d shell of Ba is wide enough to take in part of the neighbours' states, so its weight at the Fermi level can be too high.", "These states are calculated without spin–orbit coupling, which would split Ba 5p and Sn 5p.", "The remaining notes are on the crystal's structure and ground state.", "r²SCAN can give a metal moments that are too large, or that the real one lacks, and can choose the wrong order."], "caution": "The crystal's structure or ground state is in some doubt; see the notes after the results.", "structure": {"cell": {"a": 5.741, "c": 7.044}, "sites": [["Ba", "1a", 0, 0, 0], ["Ba", "2d", "1/3", "2/3", 0.3355], ["Al", "1b", 0, 0, 0.5], ["Sn", "2d", "1/3", "2/3", 0.8252], ["O", "3e", 0.5, 0, 0], ["O", "6i", 0.1608, 0.8392, 0.6593]], "relaxed_in": "r²SCAN", "starting_structure": "a calculated one from the Alexandria database"}, "values": {"filled_shells": {"Ba 5p": {"electrons_per_atom": 5.9, "centre_eV": -10.03, "lower_mark_eV": -10.3, "upper_mark_eV": -8.5}, "Al 3p": {"electrons_per_atom": 0.7, "centre_eV": -3.57, "lower_mark_eV": -7.1, "upper_mark_eV": -1.7}, "Sn 5s": {"electrons_per_atom": 0.6, "centre_eV": -6.66, "lower_mark_eV": -7.8, "upper_mark_eV": -4.8}, "Sn 5p": {"electrons_per_atom": 0.9, "centre_eV": -3.91, "lower_mark_eV": -6.9, "upper_mark_eV": -1.8}, "O 2p": {"electrons_per_atom": 5.2, "centre_eV": -1.74, "lower_mark_eV": -4.9, "upper_mark_eV": -0.4}}, "states_at_the_fermi_level_per_eV_per_atom": 0.4, "mean_states_per_eV_per_atom_in_ranges_from_the_fermi_level": {"−1.5 to 0 eV": 1.04, "−0.3 to 0 eV": 0.7, "0 to 0.3 eV": 0.22, "0 to 1.5 eV": 0.045}, "shares_at_the_fermi_level_percent": {"O 2p": 95, "Ba 5d": 2, "the rest": 2}, "states_at_the_fermi_level_per_eV_per_atom_of_its_element": {"Ba 5d": 0.033, "Al 3p": 0.007, "Sn 5s": 0.0, "Sn 5p": 0.013, "O 2p": 0.63}}, "ground_state": {"method": "r²SCAN", "program": "our DFT code", "energy_above_hull_meV_per_atom": 85, "magnetic_order": "ferromagnetic", "kind_of_order_is_decided_in_this_method": false}, "notes_on_the_results": {"notes": ["Within 1.5 eV of the Fermi level the density of states, per eV and atom and averaged over about 0.1 eV, is highest (1.42) at the lower end of that range. Within 1.5 eV of the Fermi level it is lowest (0.000) at the upper end of that range.", "The remaining notes are on the crystal's structure and ground state.", "The magnetic order is undecided, since a rougher run with opposed spins, which are slight within the atomic spheres, ended near or below parallel spins and wasn't followed up.", "The ground state's Fermi level lies about 0.3 eV below a gap of about 2.4 eV, with 1 hole between them for every 15 atoms. The crystal's carriers and moments are those of holes in its anions' p bands. A functional without exact exchange spreads such holes too far, and so can a hybrid on the same symmetric structure. A real crystal would probably trap them, on single anions or in bonds between two, and not be a magnetic metal."]}, "run_times": {"this_property": ["Our DFT code, r²SCAN single point with density of states, 2 runs (15 atoms, 245 k-points, 1,690-point k-mesh for the density of states, spin-polarised): 36 to 48 s each on 16 vCPUs (AMD EPYC).", "Of these, the runs added for the analysis of the shells (methods run: r²SCAN) used 9.6 vCPU-minutes.", "Of these, the runs added for the analysis of the Fermi level (methods run: r²SCAN) used 13 vCPU-minutes.", "A calculation may also rest on runs that weren't added for it."]}}